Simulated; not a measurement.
{"material": "Mg(0001) on Si₃N₄(10−10) (β-silicon nitride structure)", "family": "metal films on ceramics with which they would react", "design": {"metal": "Mg(0001)", "substrate": "Si3N4(10-10)"}, "interface": "Mg(0001) on Si₃N₄(10−10) (β-silicon nitride structure)", "metal_structure": "hcp", "model": "A clean film on a clean face, at 0 K. It is strained to a common cell with at least six of its atoms to a layer, and never to a smaller one or a multiple of that, even where the two lattices match, so it usually meets the face at many different sites. The work of adhesion is the work to part them, or twice the metal's surface energy if that is less. The contact angle follows from it by the Young–Dupré equation.", "method": "r²SCAN+rVV10 with PAW at 450 eV, in the DFT code. The learned potential PET-MAD searched for the face's reconstruction and the film's placing, and DFT relaxed the lowest that it found, with the ceramic's lower half held and the film's outer layers rigid. There is no dipole correction. Each material's crystal and surface energy, and an insulator's band edges, were calculated once beforehand, and aren't among this design's timed runs.", "check_against_measurements": {"summary": "This method failed its check. On 45 pairs that would react, changes in the work of adhesion were 1.3 J/m² from those of liquid drops, mostly read at second hand, where 0.45 was allowed and predicting none gives 0.94. Under half of the large changes had the right sign. The drops' works were divided by 0.78, for temperature. A real drop lies on the products of its reaction, while this film lies on the unreacted crystal. The angle was not scored, and the height and any barrier are unchecked.", "properties": {}}, "work_of_adhesion_J_per_m2": 1.33, "work_to_part_J_per_m2": 1.95, "work_to_part_before_sides_relax_J_per_m2": 3.39, "work_to_part_by_PET_MAD_J_per_m2": 0.54, "given_back_as_sides_relax_J_per_m2": {"film": 0.44, "ceramic": 1.0}, "contact_angle_degrees": 0, "metal_surface_energy_J_per_m2": 0.66, "ceramic_surface_energy_mean_of_both_faces_J_per_m2": 2.86, "first_layer_above_highest_ceramic_atom_angstrom": 1.71, "first_layer_to_nearest_ceramic_atom": {"Mg–Si": {"least_angstrom": 2.63, "mean_angstrom": 2.85, "film_atoms": 10, "film_atoms_near_the_least": 7, "near_means_within_angstrom": 0.35}, "Mg–N": {"least_angstrom": 2.06, "mean_angstrom": 2.59, "film_atoms": 10, "film_atoms_near_the_least": 4, "near_means_within_angstrom": 0.35}}, "in_the_top_angstrom_of_a_cell_of_the_bare_face": "3 N and 3 Si", "area_angstrom2": 88.2, "film_principal_strains": [0.0483, -0.0413], "angle_as_laid_between_film_shortest_in_plane_bond_and_face_shortest_repeat_degrees": 13.4, "k_mesh": [3, 3, 1], "electron_barrier_with_HSE06_edges_eV": 2.97, "ceramic_HSE06_gap_on_its_mesh_eV": 5.77, "barrier_range_over_the_middle_atoms_eV": 0.8, "barrier_definition": "The bulk's HSE06 conduction edge, lined up on the electrostatic potential at the slab's middle atoms, less the slab's r²SCAN+rVV10 Fermi level. The range is the span of those atoms' line-ups. That span is between single sites of a thin, relaxed slab, and isn't the mean's error. In 173 test designs the innermost atoms alone moved the mean by at most about 0.25 eV.", "bulk_HSE06_and_r2SCAN_edges_seconds_on_16_CPUs": 40, "structure_relaxed_by_PET_MAD": {"cell_angstrom": [[-7.595, 2.904, 0.0], [-7.595, -8.712, 0.0], [0.0, 0.0, 32.74]], "elements": ["Si", "Si", "Si", "Si", "N", "N", "N", "N", "N", "N", "N", "N", "N", "N", "N", "N", "Si", "Si", "Si", "Si", "Si", "Si", "Si", "Si", "N", "N", "N", "N", "N", "N", "N", "N", "Si", "Si", "Si", "Si", "Si", "Si", "Si", "Si", "N", "N", "N", "N", "N", "N", "N", "N", "N", "N", "N", "N", "Si", "Si", "Si", "Si", "Si", "Si", "Si", "Si", "N", "N", "N", "N", "N", "N", "N", "N", "N", "N", "N", "N", "Si", "Si", "Si", "Si", "Si", "Si", "Si", "Si", "N", "N", "N", "N", "N", "N", "N", "N", "Si", "Si", "Si", "Si", "Si", "Si", "Si", "Si", "N", "N", "N", "N", "N", "N", "N", "N", "N", "N", "N", "N", "Si", "Si", "Si", "Si", "Mg", "Mg", "Mg", "Mg", "Mg", "Mg", "Mg", "Mg", "Mg", "Mg", "Mg", "Mg", "Mg", "Mg", "Mg", "Mg", "Mg", "Mg", "Mg", "Mg", "Mg", "Mg", "Mg", "Mg", "Mg", "Mg", "Mg", "Mg", "Mg", "Mg", "Mg", "Mg", "Mg", "Mg", "Mg", "Mg", "Mg", "Mg", "Mg", "Mg"], "positions_angstrom": [[-14.492, -5.082, 6.013], [-6.897, -5.082, 6.013], [-6.897, 0.726, 6.013], [-6.897, -2.178, 6.013], [-10.948, -3.631, 5.623], [-3.353, -3.631, 5.623], [-10.948, -6.535, 5.623], [-3.353, -0.727, 5.623], [-6.223, -6.534, 5.5], [-6.223, -3.63, 5.5], [-6.223, 2.178, 5.5], [-6.223, -0.726, 5.5], [-8.542, -5.082, 6.26], [-8.542, -2.178, 6.26], [-8.542, -7.986, 6.26], [-8.542, 0.726, 6.26], [-9.547, -3.63, 6.452], [-9.547, -0.726, 6.452], [-9.547, -6.534, 6.452], [-1.952, -0.726, 6.452], [-12.309, -3.63, 6.474], [-4.714, -3.63, 6.474], [-12.309, -6.534, 6.474], [-4.714, -0.726, 6.474], [-12.858, -5.082, 7.446], [-5.263, -5.082, 7.446], [-5.263, 0.726, 7.446], [-5.263, -2.178, 7.446], [-9.944, -3.63, 8.165], [-9.944, -0.726, 8.165], [-9.944, -6.534, 8.165], [-2.349, -0.726, 8.165], [-10.021, -5.082, 9.063], [-10.021, -2.178, 9.063], [-2.426, 0.726, 9.063], [-2.426, -2.178, 9.063], [-13.014, -5.082, 9.233], [-5.419, -5.082, 9.233], [-5.419, 0.726, 9.233], [-5.419, -2.178, 9.233], [-6.279, -6.534, 9.655], [-6.279, -3.63, 9.655], [-6.279, 2.178, 9.655], [-6.279, -0.726, 9.655], [-8.632, -5.082, 10.09], [-8.632, -2.178, 10.09], [-8.632, -7.986, 10.09], [-8.632, 0.726, 10.09], [-11.47, -5.082, 10.01], [-11.47, -2.178, 10.01], [-3.875, 0.726, 10.01], [-3.875, -2.178, 10.01], [-7.807, -3.63, 10.495], [-7.807, -0.726, 10.495], [-7.807, -6.534, 10.495], [-7.807, 2.178, 10.495], [-11.251, -5.074, 11.712], [-11.251, -2.173, 11.715], [-3.652, 0.728, 11.713], [-3.653, -2.178, 11.713], [-7.572, -3.622, 12.226], [-7.574, -0.72, 12.227], [-7.568, -6.526, 12.228], [-7.569, 2.182, 12.229], [-10.434, -3.622, 12.194], [-10.432, -0.721, 12.209], [-10.436, -6.528, 12.19], [-2.838, -0.728, 12.204], [-12.761, -5.073, 12.606], [-5.168, -5.083, 12.606], [-5.167, 0.734, 12.599], [-5.17, -2.179, 12.592], [-6.038, -6.532, 12.984], [-6.037, -3.632, 12.966], [-6.032, 2.188, 12.969], [-6.032, -0.725, 12.951], [-9.014, -3.621, 13.154], [-9.009, -0.722, 13.169], [-9.015, -6.524, 13.144], [-1.414, -0.727, 13.159], [-9.039, -5.074, 14.098], [-9.024, -2.176, 14.12], [-9.033, -7.975, 14.093], [-8.994, 0.73, 14.138], [-6.283, -6.536, 14.81], [-6.274, -3.639, 14.776], [-6.267, 2.198, 14.791], [-6.26, -0.726, 14.761], [-14.492, -5.076, 15.744], [-6.857, -5.075, 15.718], [-6.864, 0.726, 15.649], [-6.836, -2.184, 15.673], [-9.642, -5.085, 15.722], [-9.604, -2.188, 15.763], [-9.657, -7.974, 15.704], [-9.587, 0.73, 15.785], [-10.622, -3.629, 15.929], [-10.578, -0.725, 15.961], [-10.654, -6.525, 15.877], [-3.016, -0.728, 15.915], [-12.971, -5.076, 16.74], [-5.342, -5.065, 16.713], [-5.362, 0.72, 16.69], [-5.329, -2.174, 16.672], [-8.234, -5.123, 16.642], [-8.171, -2.209, 16.649], [-8.281, -8.01, 16.662], [-8.156, 0.735, 16.683], [-12.297, -3.628, 16.151], [-4.662, -3.629, 16.138], [-12.322, -6.524, 16.123], [-4.691, -0.723, 16.103], [-19.904, -6.995, 19.698], [-16.5, -5.66, 18.773], [-23.517, -11.31, 18.751], [-20.652, -10.216, 19.642], [-17.672, -9.089, 19.65], [-14.694, -8.015, 18.78], [-26.434, -12.617, 19.68], [-21.168, -13.429, 19.524], [-18.246, -12.29, 19.7], [-23.05, -8.184, 18.761], [-20.36, -8.576, 22.199], [-17.334, -7.317, 22.023], [-24.115, -12.908, 21.816], [-21.133, -11.808, 22.161], [-18.104, -10.626, 22.212], [-15.092, -9.479, 21.688], [-19.641, -5.371, 22.224], [-14.343, -6.358, 21.911], [-18.885, -13.845, 22.197], [-23.382, -9.747, 21.739], [-19.24, -7.174, 24.677], [-16.201, -6.012, 24.677], [-23.037, -11.53, 24.677], [-19.999, -10.368, 24.677], [-16.961, -9.206, 24.677], [-13.923, -8.045, 24.677], [-26.075, -12.691, 24.677], [-20.758, -13.562, 24.677], [-17.72, -12.401, 24.677], [-22.278, -8.335, 24.677], [-20.505, -8.626, 27.24], [-17.467, -7.464, 27.24], [-24.303, -12.982, 27.24], [-21.265, -11.82, 27.24], [-18.227, -10.658, 27.24], [-15.189, -9.497, 27.24], [-19.746, -5.431, 27.24], [-14.429, -6.302, 27.24], [-18.986, -13.853, 27.24], [-23.543, -9.787, 27.24]]}, "structure_relaxed_by_DFT": {"cell_angstrom": [[-7.595, 2.904, 0.0], [-7.595, -8.712, 0.0], [0.0, 0.0, 32.74]], "elements": ["Si", "Si", "Si", "Si", "N", "N", "N", "N", "N", "N", "N", "N", "N", "N", "N", "N", "Si", "Si", "Si", "Si", "Si", "Si", "Si", "Si", "N", "N", "N", "N", "N", "N", "N", "N", "Si", "Si", "Si", "Si", "Si", "Si", "Si", "Si", "N", "N", "N", "N", "N", "N", "N", "N", "N", "N", "N", "N", "Si", "Si", "Si", "Si", "Si", "Si", "Si", "Si", "N", "N", "N", "N", "N", "N", "N", "N", "N", "N", "N", "N", "Si", "Si", "Si", "Si", "Si", "Si", "Si", "Si", "N", "N", "N", "N", "N", "N", "N", "N", "Si", "Si", "Si", "Si", "Si", "Si", "Si", "Si", "N", "N", "N", "N", "N", "N", "N", "N", "N", "N", "N", "N", "Si", "Si", "Si", "Si", "Mg", "Mg", "Mg", "Mg", "Mg", "Mg", "Mg", "Mg", "Mg", "Mg", "Mg", "Mg", "Mg", "Mg", "Mg", "Mg", "Mg", "Mg", "Mg", "Mg", "Mg", "Mg", "Mg", "Mg", "Mg", "Mg", "Mg", "Mg", "Mg", "Mg", "Mg", "Mg", "Mg", "Mg", "Mg", "Mg", "Mg", "Mg", "Mg", "Mg"], "positions_angstrom": [[-14.492, -5.082, 6.013], [-6.897, -5.082, 6.013], [-6.897, 0.726, 6.013], [-6.897, -2.178, 6.013], [-10.948, -3.631, 5.623], [-3.353, -3.631, 5.623], [-10.948, -6.535, 5.623], [-3.353, -0.727, 5.623], [-6.223, -6.534, 5.5], [-6.223, -3.63, 5.5], [-6.223, 2.178, 5.5], [-6.223, -0.726, 5.5], [-8.542, -5.082, 6.26], [-8.542, -2.178, 6.26], [-8.542, -7.986, 6.26], [-8.542, 0.726, 6.26], [-9.547, -3.63, 6.452], [-9.547, -0.726, 6.452], [-9.547, -6.534, 6.452], [-1.952, -0.726, 6.452], [-12.309, -3.63, 6.474], [-4.714, -3.63, 6.474], [-12.309, -6.534, 6.474], [-4.714, -0.726, 6.474], [-12.858, -5.082, 7.446], [-5.263, -5.082, 7.446], [-5.263, 0.726, 7.446], [-5.263, -2.178, 7.446], [-9.944, -3.63, 8.165], [-9.944, -0.726, 8.165], [-9.944, -6.534, 8.165], [-2.349, -0.726, 8.165], [-10.021, -5.082, 9.063], [-10.021, -2.178, 9.063], [-2.426, 0.726, 9.063], [-2.426, -2.178, 9.063], [-13.014, -5.082, 9.233], [-5.419, -5.082, 9.233], [-5.419, 0.726, 9.233], [-5.419, -2.178, 9.233], [-6.279, -6.534, 9.655], [-6.279, -3.63, 9.655], [-6.279, 2.178, 9.655], [-6.279, -0.726, 9.655], [-8.632, -5.082, 10.09], [-8.632, -2.178, 10.09], [-8.632, -7.986, 10.09], [-8.632, 0.726, 10.09], [-11.47, -5.082, 10.01], [-11.47, -2.178, 10.01], [-3.875, 0.726, 10.01], [-3.875, -2.178, 10.01], [-7.807, -3.63, 10.495], [-7.807, -0.726, 10.495], [-7.807, -6.534, 10.495], [-7.807, 2.178, 10.495], [-11.232, -5.081, 11.728], [-11.233, -2.178, 11.729], [-3.638, 0.725, 11.731], [-3.637, -2.177, 11.73], [-7.594, -3.628, 12.209], [-7.597, -0.726, 12.207], [-7.589, -6.535, 12.215], [-7.597, 2.177, 12.206], [-10.406, -3.629, 12.202], [-10.408, -0.724, 12.21], [-10.407, -6.534, 12.202], [-2.804, -0.727, 12.193], [-12.793, -5.078, 12.457], [-5.199, -5.085, 12.458], [-5.201, 0.73, 12.466], [-5.203, -2.178, 12.456], [-6.025, -6.534, 12.936], [-6.028, -3.636, 12.917], [-6.035, 2.189, 12.914], [-6.033, -0.726, 12.911], [-8.999, -3.629, 13.222], [-8.996, -0.73, 13.225], [-8.998, -6.531, 13.219], [-1.402, -0.728, 13.225], [-9.034, -5.081, 14.166], [-9.034, -2.179, 14.177], [-9.03, -7.984, 14.172], [-9.012, 0.722, 14.183], [-6.202, -6.536, 14.658], [-6.223, -3.65, 14.63], [-6.274, 2.213, 14.62], [-6.289, -0.728, 14.627], [-13.849, -5.079, 15.628], [-6.247, -5.088, 15.62], [-6.282, 0.764, 15.558], [-6.294, -2.204, 15.573], [-9.147, -5.066, 15.896], [-9.154, -2.173, 15.913], [-9.098, -7.962, 15.899], [-9.093, 0.702, 15.917], [-10.0, -3.627, 16.355], [-9.977, -0.717, 16.385], [-9.956, -6.531, 16.375], [-2.303, -0.726, 16.454], [-12.408, -5.126, 16.61], [-4.804, -5.083, 16.616], [-4.747, 0.686, 16.36], [-4.795, -2.143, 16.513], [-7.606, -5.049, 16.658], [-7.597, -2.15, 16.653], [-7.594, -7.962, 16.696], [-7.564, 0.756, 16.685], [-11.569, -3.657, 17.144], [-3.981, -3.595, 17.125], [-11.564, -6.625, 17.08], [-3.946, -0.758, 15.796], [-19.731, -7.806, 19.293], [-15.755, -6.529, 18.189], [-23.039, -12.278, 18.205], [-20.195, -10.946, 19.311], [-17.434, -9.82, 19.295], [-14.636, -9.362, 18.096], [-26.113, -13.398, 19.439], [-20.529, -14.05, 19.105], [-17.819, -12.962, 19.448], [-22.723, -9.354, 18.186], [-20.244, -9.28, 21.823], [-17.205, -7.977, 21.582], [-23.922, -13.586, 21.415], [-20.986, -12.498, 21.739], [-17.992, -11.281, 21.834], [-14.926, -10.184, 21.192], [-19.556, -6.091, 21.797], [-14.164, -7.012, 21.392], [-18.742, -14.503, 21.817], [-23.184, -10.447, 21.372], [-19.095, -7.875, 24.198], [-16.057, -6.714, 24.198], [-22.892, -12.231, 24.198], [-19.854, -11.07, 24.198], [-16.816, -9.908, 24.198], [-13.778, -8.746, 24.198], [-25.93, -13.393, 24.198], [-20.614, -14.264, 24.198], [-17.576, -13.102, 24.198], [-22.133, -9.037, 24.198], [-20.361, -9.327, 26.761], [-17.323, -8.166, 26.761], [-24.158, -13.683, 26.761], [-21.12, -12.522, 26.761], [-18.082, -11.36, 26.761], [-15.044, -10.198, 26.761], [-19.601, -6.133, 26.761], [-14.285, -7.004, 26.761], [-18.842, -14.554, 26.761], [-23.399, -10.489, 26.761]]}, "work_of_adhesion_is_capped": "The calculated work to part is larger than the metal's own work of cohesion, so the work of adhesion is the latter. The work to part is the interface's, and a margin of under about 0.1 J/m² doesn't settle which would break first.", "notes_on_the_results": {"warnings": ["The ceramic's top, from which the height is taken, is at its highest Si, and 0.45 Å above the bare face's. Of the atoms in its outer 1 Å, 3 of 12 Si have risen by 0.53 to 1.04 Å, 4 of 12 N have risen by 0.24 to 0.43 Å, 3 of 12 Si have sunk by 0.15 to 0.30 Å and 2 of 12 N have sunk by 0.18 to 0.33 Å. The rest have kept their heights within 0.1 Å.", "By PET-MAD's energies of known phases, these two would react, by 0.24 eV an atom. This is their contact before any new phase has grown."]}, "run_times": ["search of a film's placings with PET-MAD (152 atoms): 166 s on 16 vCPUs (Intel Xeon).", "r²SCAN+rVV10 relaxation of a slab, 6 runs (40 to 152 atoms): 46 to 3,017 s each on 16 vCPUs (AMD EPYC, Intel Xeon).", "r²SCAN+rVV10 levels of a slab (152 atoms): 163 s on 16 vCPUs (Intel Xeon)."]}